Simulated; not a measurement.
{"formula": "Zn4TeSe3", "space_group": "P-43m", "property": "Seebeck coefficient against doping and temperature", "of": {"carriers": "electrons"}, "method": {"name": "Boltzmann equation at a constant relaxation time, on HSE06's bands with spin–orbit coupling, as our own script fitted them to its levels and r²SCAN's", "program": "The DFT code and BoltzTraP2 26.3.1"}, "notes": ["BoltzTraP2 interpolated the bands from 75 k-points that symmetry leaves distinct, and misses further points near the edges by about 1 meV.", "Each mass is that of one parabolic band with as many electrons and the same conductivity or Seebeck coefficient.", "While one sign of carrier conducts, the coefficient depends on how the relaxation time changes with energy, and not on its length. The second set of values has scattering in proportion to the density of states, which in doped crystals missed measurements by more, nearly always falling short, and sometimes had the wrong sign.", "The highest power factor is sought among the dopings of 10¹⁷ to 10²¹ per cm³ that give the coefficient the carriers' own sign, and leave the Fermi level within 0.5 eV of the gap.", "Doping only moves the Fermi level in the static crystal's bands, which is crude at 10²¹ per cm³. Phonon drag and polarons are left out, and whether the crystal can be so doped or so heated isn't calculated.", "The remaining notes are on the crystal's structure and ground state.", "The gap in r²SCAN+rVV10 is typically 20 to 30% too narrow, by our tests.", "With spin–orbit coupling a gap in r²SCAN+rVV10 is usually too narrow, so it needn't be nearer the real one than the gap without."], "caution": "Some of these results are doubtful; see the notes after them.", "structure": {"cell": {"a": 5.754}, "sites": [["Zn", "4e", 0.2591, 0.2591, 0.2591], ["Te", "1a", 0, 0, 0], ["Se", "3c", 0, 0.5, 0.5]], "relaxed_in": "r²SCAN+rVV10", "starting_structure": "an ordered model of a disordered alloy, made by putting other elements into a structure from the Materials Project or the Crystallography Open Database and relaxing it with the learned potential PET-OMat"}, "values": {"net_doping_per_cm3": [1e+18, 1e+19, 1e+20, 1e+21], "seebeck_coefficient_microvolt_per_K": {"300 K": [-246, -89, -24, null], "600 K": [-336, -156, -48, null], "900 K": [-392, -205, -72, null]}, "seebeck_coefficient_with_scattering_by_density_of_states_microvolt_per_K": {"300 K": [-196, -55, -6, null], "600 K": [-281, -107, -14, null], "900 K": [-332, -147, -24, null]}, "conductivity_over_relaxation_time_1e18_per_ohm_m_s": {"300 K": [0.19, 1.7, 13, null], "600 K": [0.17, 1.7, 12, null], "900 K": [0.16, 1.6, 12, null]}, "fermi_level_above_the_conduction_band_bottom_eV": {"300 K": [0.0, 0.11, 0.44, null], "600 K": [-0.07, 0.09, 0.43, null], "900 K": [-0.16, 0.05, 0.42, null]}, "conductivity_mass_in_electron_masses": {"300 K": [0.15, 0.16, 0.22, null], "600 K": [0.16, 0.17, 0.23, null], "900 K": [0.17, 0.18, 0.23, null]}, "seebeck_mass_in_electron_masses": {"300 K": [0.14, 0.15, 0.17, null], "600 K": [0.15, 0.15, 0.17, null], "900 K": [0.15, 0.15, 0.18, null]}, "highest_power_factor_over_relaxation_time_1e10_W_per_m_K2_s": {"300 K": 1.5, "600 K": 4.1, "900 K": 7.3}, "doping_at_that_power_factor_per_cm3": {"300 K": 5e+18, "600 K": 1e+19, "900 K": 3e+19}, "seebeck_coefficient_at_that_power_factor_microvolt_per_K": {"300 K": -131, "600 K": -136, "900 K": -136}, "gap_of_these_bands_eV": 1.93}, "ground_state": {"method": "r²SCAN+rVV10", "program": "dft", "energy_above_hull_meV_per_atom": 20, "magnetic_order": "none"}, "notes_on_the_results": {"notes": ["The bands are r²SCAN's, corrected by a fit to HSE06's own levels at 34 k-points. Near the edges the fit misses a point that is left out of it by about 1 meV, on average.", "The bands have a gap of 1.93 eV, against a gap of 1.45 eV in r²SCAN with spin–orbit coupling.", "Within 0.3 eV of their bottom, the conduction bands have minima at Γ (one valley).", "A null Seebeck coefficient at one doping is where the Fermi level would lie over 0.5 eV beyond the gap, which wasn't calculated."], "on_the_method": {"known_error": "In our only tests with gaps over 1 eV in r²SCAN, on three oxides and TiCoSb, whose gaps reach 2.2 eV, it fell short of all 14 measured coefficients, typically by a third."}}, "run_times": {"this_property": ["r²SCAN single point, 2 runs (8 atoms): 8 s (54 k-points) and 8 s (256 k-points) on 4 vCPUs (AMD EPYC).", "r²SCAN single point with band energies, 2 runs (8 atoms, 54 k-points): 7 s (bands at 3 k-points) and 10 s (bands at 36 k-points) on 4 vCPUs (AMD EPYC).", "r²SCAN+SOC single point with band energies, 3 runs (8 atoms, 54 k-points): from 15 s (bands at 4 k-points) to 23 s (bands at 19 k-points) on 4 vCPUs (AMD EPYC), summing to 58 s.", "r²SCAN+SOC single point with band energies, 2 runs (8 atoms, 54 k-points): 14 s (bands at 26 k-points) and 19 s (bands at 50 k-points) on 16 vCPUs (AMD EPYC).", "Gaussian-process model of a hybrid's correction to the bands, 3 runs: 1 to 2 s each on 4 vCPUs (AMD EPYC), summing to 4 s.", "HSE06+SOC single point with band energies, 2 runs (8 atoms, 3×3×3 k-mesh, light settings): 2.0 min (bands at 12 k-points) and 3.5 min (bands at 18 k-points) on 16 vCPUs (AMD EPYC).", "BoltzTraP2, band interpolation and Boltzmann transport (8 atoms, 12 bands, 75 irreducible k-points): 10 s on 4 vCPUs (AMD EPYC).", "BoltzTraP2, band interpolation and search for valleys (8 atoms, 12 bands, 75 irreducible k-points): 8 s on 4 vCPUs (AMD EPYC).", "Together these used 1.8 vCPU-hours."]}}